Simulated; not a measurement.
{"formula": "Ba6As3P", "space_group": "P2_1/c", "property": "band gap", "method": {"name": "HSE06, without phonons or spin–orbit coupling, but for the values that name the coupling", "program": "dft", "known_error": "In our tests on 150 semiconductors to which it gave 1 to 4 eV, HSE06 missed the measured gap by 0.3 eV on average, and was up to about 1 eV too narrow in ionic ones."}, "values": {"band_gap_eV": 1.29, "gap_type": "direct", "valence_top_at": "Γ", "conduction_bottom_at": "Γ", "least_direct_gap_eV": 1.29, "band_gap_with_spin_orbit_eV": 1.29}, "structure": {"cell": {"a": 8.101, "b": 8.629, "c": 13.994, "beta": 125.21}, "sites": [["Ba", "4e", 0.1012, 0.0836, 0.2528], ["Ba", "4e", 0.2619, 0.6833, 0.0746], ["Ba", "4e", 0.3931, 0.1871, 0.074], ["As", "2a", 0, 0, 0], ["As", "4e", 0.2775, 0.077, 0.7508], ["P", "2d", 0.5, 0, 0.5]], "relaxed_in": "r²SCAN+rVV10", "starting_structure": "a calculated one from the Alexandria database"}, "ground_state": {"method": "r²SCAN+rVV10", "program": "dft", "energy_above_hull_meV_per_atom": 61, "band_gap_eV": 0.96, "magnetic_order": "none"}, "notes_on_the_results": {"notes": ["Spin–orbit coupling doesn't change the gap in r²SCAN on this structure, and so is taken not to change HSE06's."]}, "run_times": {"this_property": ["HSE06 single point with band energies (20 atoms, 12 k-points, bands at 7 k-points): 30 s on 32 vCPUs (AMD EPYC).", "r²SCAN single point (20 atoms, 12 k-points): 18 s on 4 vCPUs (AMD EPYC).", "r²SCAN single point (20 atoms, 60 k-points): 16 s on 16 vCPUs (AMD EPYC).", "r²SCAN single point with band energies (20 atoms, 12 k-points, bands at 55 k-points): 23 s on 16 vCPUs (AMD EPYC).", "r²SCAN single point with band energies (20 atoms, 12 k-points, bands at 5 k-points): 19 s on 4 vCPUs (AMD EPYC).", "r²SCAN+SOC single point with band energies (20 atoms, 12 k-points, with a search for the band edges over many further k-points): 39 s on 16 vCPUs (AMD EPYC).", "Together these used 39 vCPU-minutes.", "Of these, the runs added for a study of the band edges with spin–orbit coupling (methods run: r²SCAN, r²SCAN+SOC) used 23 vCPU-minutes.", "A calculation may also rest on runs that weren't added for it."]}}